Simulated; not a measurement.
{"property": "binding of a point defect to a dislocation", "host": "AlAs", "host_structure": "zinc-blende", "dislocation": "90° Shockley partial", "burgers_vector": "1/6⟨112⟩, 2.32 Å long", "line": "⟨110⟩", "glide_plane": "{111}", "core": "Al core", "form": "glide set, with the double-period reconstruction", "defect": "Ti in place of Al", "series": ["Substitutes for Al, and its vacancy, at the 90° Shockley partial (Al core; double period) in AlAs, by defect", "Ti in place of Al at the dislocations of AlAs, by dislocation"], "definition": "The defect's energy in the perfect crystal less that at its best place found at the core, each over the same cell without it, so that a positive value means attraction. The defect is defined by the atoms added and removed, and may take any shape. The main value has the Fermi level at the middle of each method's own gap, and on each side the charge that HSE06 makes stable there, among those found. The cores' own bands keep their filling.", "cell": "A periodic cell of 576 atoms, 16.1 Å long along the line, has two straight dislocations of opposite sign, joined by a ribbon of intrinsic stacking fault. Each lies 20 Å from the nearest other, and the cell was strained to cancel its mean stress, except along the line. The two cores are chemically unlike, and can carry opposite charges, which shifts each one's electrostatic potential. One dislocation takes the defect.", "method": "Plane-wave PAW DFT in our DFT code, at 0 K, with no vibrations or spin–orbit coupling. Every run has a cutoff of 330 eV (the middle of its fade, and below the program's default for many elements), with our DFT code's larger frozen core for As, and Gaussian smearing of 0.01 eV. r²SCAN relaxed the structures, at its own lattice. The values in HSE06 and a dielectric-dependent r²SCAN hybrid (12.1% exact exchange, which is 1/ε∞ in r²SCAN) are single points on those. Each supercell's energy follows our DFT code's search for lower electronic states, magnetic ones included. The reference is a perfect supercell of 576 atoms with the same length along the line. Forces are under 0.02 eV/Å, at the k-point (¼, ¼, ¼). Charged cells have Kumagai and Oba's correction, with r²SCAN's static permittivity (a mean of 10.3), and the two cells are aligned by the potential at the atoms farthest from the cores. A charge counts only where our own test finds its carriers bound to the defect, and not spread through the cell or along a core. A carrier that only a hybrid's own relaxation would trap is missed.", "search": "At the core the learned potential PET-MAD made 64 relaxations, from unlike sites and from random leaps. At each charge of the main search another learned potential relaxed 44 starts. DFT relaxed 26 structures: the lowest of those and some sites picked for their strain or bonding, and at other charges its own lowest and some with a bond opened. The perfect crystal was searched likewise, with 3 in DFT.", "known_errors": "This kind of calculation missed its small check against measurements. In Si, r²SCAN binds neutral O 44% and neutral B 90% more strongly than measured, and neutral Au 53% more weakly, though measurements average over sites. A weaker check of sites, mostly against images of nitride alloys, passed with 9 of 10: in eight cases in GaN, AlN and diamond (four from one experiment) r²SCAN puts the solute on the observed side of the core, as its size alone would, and in GaN it picks the dislocation that gathers more Al, but not the one that gathers more Mg. Binding energies in other hosts, and the charge levels, are unchecked. In 15 repeats, a cell with 1.8 times the atoms changed r²SCAN's binding by 0.025 eV (3%) on average, and by up to 0.08 eV (20%) for a charged dopant in GaAs. In 5, a longer line changed it by 0.016 eV (1%) on average. In 29 random cases, two searches from different seeds, one twice as wide and neither with exchanges of atoms, gave main values within 0.05 eV in 25. For a vacancy and an interstitial in SiC they differed by 0.6 and 0.7 eV (19 and 66%). In 6 cases the energy at some charge differed by over 0.1 eV, so the other charges and the levels are less sure. On 67 bindings in 14 semiconductors, r²SCAN in VASP differed by 0.024 eV (2%) on average, and at most by 0.18 eV (43%), for Cu in InP. That leaves out five in which VASP ended in another spin state, and those in which it gave no value. In 58 tests of r²SCAN, PBEsol and RPBE on small cells, these settings gave forces within 0.5% of those at 600 eV with the default cores.", "doubts": ["A charged defect's binding here includes the electrostatic potential of a charged line, which depends on the distance to the other core, and in a real crystal on its screening."], "charge": {"at_the_core": 1, "in_the_perfect_crystal": 0}, "binding_energy_eV": {"r²SCAN": 0.55, "HSE06": 0.59, "dielectric-dependent r²SCAN hybrid": 0.58}, "agreement": "All find attraction. They span 0.04 eV, or 7% of their mean size.", "by_charge": {"+3": {"r²SCAN at the core": "4 As + 2 Al at 2.48–3.04 Å, 0.0 μB, but not stable while the clean core is neutral, so the core itself may hold these carriers", "r²SCAN in the perfect crystal": "not calculated"}, "+2": {"r²SCAN at the core": "4 As + 2 Al at 2.51–3.01 Å, 1.0 μB", "r²SCAN in the perfect crystal": "not calculated"}, "+1": {"r²SCAN at the core": "4 As + 2 Al at 2.57–3.06 Å, 2.0 μB", "r²SCAN in the perfect crystal": "4 As at 2.47–2.48 Å, 0.0 μB", "binding_eV": {"r²SCAN": 0.71, "HSE06": 0.98}}, "0": {"r²SCAN at the core": "4 As at 2.50–2.60 Å, 1.0 μB", "r²SCAN in the perfect crystal": "4 As at 2.52 Å, 1.0 μB", "binding_eV": {"r²SCAN": 0.45, "HSE06": 0.44}}, "−1": {"r²SCAN at the core": "changes the other dislocation's bonds, probably by passing carriers to it", "r²SCAN in the perfect crystal": "4 As at 2.55 Å, 2.0 μB"}}, "charge_levels": {"about": "Transitions between the charges that count, in eV above the perfect crystal's valence edge, so with no shallow, hydrogen-like ones. HSE06 has only the charges that r²SCAN makes stable, or nearly so, in or near its gap, at the core or in the crystal. The core's are given only within the window in which the clean core stays neutral, as judged by the clean array's bands and by opening a bond to trap two carriers. Here it's narrowed by a deeper trap, which separate runs found by relaxing a guest's charged form without the guest.", "r²SCAN": {"crystal's_gap": 1.81, "in_the_perfect_crystal": {"+1/0": 0.75, "0/−1": 1.54}, "window": [0.81, 1.29], "at_the_core": {"+2/+1": 0.87, "+1/0": 1.01}, "binding_eV_with_the_Fermi_level_at_the_window's_ends": [0.71, 0.45]}, "HSE06": {"crystal's_gap": 2.09, "in_the_perfect_crystal": {"+1/0": 0.65, "0/−1": 1.69}, "window": [0.97, 1.68], "at_the_core": {"+2/+1": 1.03, "+1/0": 1.19}, "binding_eV_with_the_Fermi_level_at_the_window's_ends": [0.72, 0.44]}}, "by_place": {"about": "r²SCAN's binding at each unlike place that it relaxed, with the charge 0 there and in the perfect crystal. It leaves out 3 where the defect didn't hold that charge or the other dislocation changed, which may be lower.", "columns": ["x from the core's middle (Å)", "y", "the clean site's volume (% over the crystal's)", "nearest atoms", "binding (eV)"], "rows": [[-0.2, -2.7, 6.4, "4 As at 2.50–2.60 Å", 0.45], [0.0, -2.6, 5.3, "4 As at 2.49–2.64 Å", 0.36], [-1.4, 3.5, -5.0, "4 As at 2.48–2.59 Å", 0.2], [9.2, -9.4, 0.0, "4 As at 2.52 Å", -0.01, "between the dislocations"]]}, "structures_in_r²SCAN": {"about": "Of the main states. Atoms are given in Å from the guest, with z along the line, and at the core y normal to {111}. The crystal's nearest neighbours are 2.46 Å apart. A Löwdin charge depends on its basis, and suits only a comparison of the two places.", "clean_core": {"period_ang": 8.03, "in_8.03_ang_of_line": {"rings_of_3_4_5_or_7_atoms": {"5": 4, "7": 8}, "atoms_without_their_four_usual_neighbours": {"Al bonded to 1 Al and 3 As": 4}}, "shortest_and_longest_bonds_ang": {"Al–As": [2.4, 2.6], "Al–Al": [2.57, 2.58]}, "least_and_greatest_bond_angle_deg": [92, 136]}, "at_the_core": {"ang_from_the_core's_middle": 1.2, "side": "the extra half-plane's (compressed)", "clean_site's_Voronoi_volume_percent_over_the_crystal's": 2.3, "clean_site's_neighbours": {"Al": 1, "As": 3}, "electron's_potential_energy_at_the_clean_site_over_the_far_atoms'_eV": 0.97, "nearest_atoms": "4 As + 2 Al at 2.57–3.06 Å", "ang_off_its_site": 1.76, "host_atoms_that_moved_over_0.3_bonds": 1, "Lowdin_charge_e": 0.89, "moment_added_to_the_cell_muB": 2.0, "guest's_Hirshfeld_moment_muB": 1.36, "charge_correction_eV": 0.07, "atoms": ["Ti 0.00 0.00 0.00", "As 0.84 2.43 0.02", "As 1.70 -0.96 1.72", "As 1.18 -0.74 -2.27", "Al -2.13 0.08 -1.98", "As -2.87 -0.81 0.19", "Al -1.98 0.22 2.32", "Al 0.40 0.12 3.43", "Al -0.14 3.28 -2.04", "Al -0.21 3.40 1.99", "Al 1.08 -3.22 -2.10", "As -2.44 2.50 -2.02", "Al 1.17 -3.33 1.96", "As -2.50 2.59 2.03", "Al -2.58 -3.30 0.03", "Al 3.70 -0.06 -2.07"]}, "in_the_perfect_crystal": {"nearest_atoms": "4 As at 2.52 Å", "ang_off_its_site": 0.0, "host_atoms_that_moved_over_0.3_bonds": 0, "Lowdin_charge_e": 0.95, "moment_added_to_the_cell_muB": 1.0, "guest's_Hirshfeld_moment_muB": 0.91, "relaxation_volume_from_the_cell's_pressure_ang3": 5.6, "atoms": ["Ti 0.00 0.00 0.00", "As 1.20 -0.85 -2.04", "As -0.02 2.52 0.00", "As 1.20 -0.85 2.04", "As -2.38 -0.82 0.00", "Al 0.00 0.00 4.02", "Al 0.00 0.00 -4.02", "Al -2.32 -3.28 0.00", "Al 2.32 3.29 0.00", "Al 1.17 -3.30 -2.02", "Al 3.51 0.00 2.02", "Al 1.17 -3.30 2.02", "Al -1.17 3.31 2.02", "Al 3.51 0.00 -2.02", "Al -1.17 3.30 -2.02", "Al -3.51 0.00 2.02", "Al -3.51 0.00 -2.02"]}}, "run_times": ["r²SCAN relaxation of the host alone in the dipole's cell, with a search for lower electronic states, in our DFT code (576 atoms): 30 s on one H100.", "a search of a defect's sites and shapes, with the learned potential PET-MAD, 2 runs (576 atoms): 158 to 315 s each on 16 vCPUs (AMD EPYC, Intel Xeon).", "r²SCAN relaxation of the defect in the dipole's cell, with a search for lower electronic states, in our DFT code, 26 runs (576 atoms): 49 to 330 s each on one H100.", "relaxations with a learned potential, and not DFT, 8 runs (576 atoms): 4 to 9 s each on one shared H100.", "r²SCAN relaxation of the host after the guest has left, in the dipole's cell, with a search for lower electronic states, in our DFT code, 6 runs (576 atoms): 38 to 49 s each on one H100.", "HSE06 single point of the defect in the dipole's cell, with a search for lower electronic states, in our DFT code, 4 runs (576 atoms): 76 to 249 s each on one H100.", "HSE06 single point of the host alone in the dipole's cell, with a search for lower electronic states, in our DFT code (576 atoms): 49 s on one H100.", "r²SCAN relaxation of carriers that the clean core traps, in the dipole's cell, with a search for lower electronic states, in our DFT code, 2 runs (576 atoms): 29 to 52 s each on one H100.", "HSE06 single point of carriers that the clean core traps, in the dipole's cell, with a search for lower electronic states, in our DFT code (576 atoms): 49 s on one H100.", "dielectric-dependent r²SCAN hybrid single point of the defect in the dipole's cell, with a search for lower electronic states, in our DFT code (576 atoms): 295 s on one H100.", "dielectric-dependent r²SCAN hybrid single point of the host alone in the dipole's cell, with a search for lower electronic states, in our DFT code (576 atoms): 77 s on one H100.", "r²SCAN relaxation of the host alone in the perfect supercell, with a search for lower electronic states, in our DFT code (576 atoms): 24 s on one H100.", "r²SCAN relaxation of the defect in the perfect supercell, with a search for lower electronic states, in our DFT code, 3 runs (576 atoms): 47 to 77 s each on one H100.", "HSE06 single point of the defect in the perfect supercell, with a search for lower electronic states, in our DFT code, 3 runs (576 atoms): 61 to 315 s each on one H100.", "HSE06 single point of the host alone in the perfect supercell, with a search for lower electronic states, in our DFT code (576 atoms): 50 s on one H100.", "dielectric-dependent r²SCAN hybrid single point of the defect in the perfect supercell, with a search for lower electronic states, in our DFT code (576 atoms): 279 s on one H100.", "dielectric-dependent r²SCAN hybrid single point of the host alone in the perfect supercell, with a search for lower electronic states, in our DFT code (576 atoms): 72 s on one H100."]}